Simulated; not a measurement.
{"material": "amorphous SiO₂/largely crystalline HfO₂ with an oxide layer of 75% Lu and 25% Ti", "family": "dipole layers between amorphous silica and largely crystalline hafnia", "design": {"dopant": "Lu", "codopant": "Ti", "share": 25}, "added_cations_1e14_per_cm2": {"Lu": 5.44, "Ti": 1.81}, "method": "Learned potentials made this structure. NEP89 quenched the two films, and PET-MAD relaxed them, and then, with every mass set to 25 u, melted the middle of the stack at 5000 K, held it at 3200 K for 4.5 ps, cooled it to 1400 K in 9 ps and then to 100 K, and relaxed it. r²SCAN at 500 eV (PAW, Γ point, dipole correction) then relaxed it for up to 12 steps, towards 0.12 eV/Å. Atoms tagged 0 stayed where the potentials put them, and those tagged 2 moved as one body. The undoped stacks' and crystalline oxides' values were calculated beforehand in the DFT code, with the same PAW files. A threshold shift is the vacuum step of a blank, which is the same stack with a layer of HfO₂, less this stack's.", "check_against_measurements": "This method missed its check: for six elements, differences between mean shifts were 0.32 V off, where 0.25 was allowed and predicting no change gives 0.44. That supports a large change's direction, and not its size. The other quantities are unchecked. No measured shift was compared for Lu. Measured with Ti alone, in other stacks: about +0.25 V for 1 nm of its oxide (Maeng et al., Applied Physics Letters 96, 082905, 2010).", "limits": "There is no silicon channel, gate metal or fixed charge, and the layer was put at the interface by hand. The potentials have no explicit long-range electrostatics. PET-MAD's energies favour large dipoles more than r²SCAN's do, so it probably exaggerates differences between layers. The slab's free faces can set its gap. The melt's height is fixed by an assumed volume for each oxide, which the added thickness mostly repeats.", "note": "This is one small glass. Its step scatters from glass to glass by 0.6 to 1.2 V, depending on the layer, so only the mean of many is a prediction. A state's shares are as the DFT code divides it among the atoms, and another division would give other shares.", "zero_of_the_shifts": "The blank only adds HfO₂ to HfO₂, which should shift nothing, yet its vacuum step lies 0.26 ± 0.05 V from that of the stack with no layer, for an unknown cause. So the zero of these shifts is unsure by about that much, and those from the blank were mostly more negative than the measured ones. This layer's mean shift is negative from the blank and positive from the stack with no layer, so the calculation doesn't show which way it moves a threshold.", "threshold_shift_of_all_cells_V": {"mean": -0.221, "standard_error": 0.071, "cells": 128, "mean_from_the_stack_with_no_layer": 0.044}, "r2SCAN": {"vacuum_step_hafnia_less_silica_eV": -1.289, "slab_gap_eV": 3.309, "highest_filled_state_shares": {"O": 0.87, "Si": 0.02, "Hf": 0.01, "Ti": 0.0, "Lu": 0.11}, "lowest_empty_state_shares": {"O": 0.21, "Si": 0.02, "Hf": 0.0, "Ti": 0.76, "Lu": 0.01}, "threshold_shift_V": 0.234, "largest_force_left_eV_per_angstrom": 0.084, "dopants": {"Lu": {"effective_coordination_number": 4.82, "oxygen_bond_angstrom": 2.172, "share_of_its_oxygens_on_Si": 0.58, "share_of_its_oxygens_on_Hf": 0.42}, "Ti": {"effective_coordination_number": 4.18, "oxygen_bond_angstrom": 1.862, "share_of_its_oxygens_on_Si": 0.5, "share_of_its_oxygens_on_Hf": 0.4}}, "Si_O_Si_bridges": 39, "oxygens_on_one_Si": 18, "O_O_bonds": 0}, "structure_from_the_learned_potentials": {"cell_angstrom": [10.5, 10.5, 29.0], "elements": "O Si O O O Si Si Si Si O O Si O O Si O O Si O O O Si O O O O O Si Si Si O O O O O Si O Si O Si O O O Si Si O O O Si Si O O Si O Si O O O O O O Si O O Si O O O O O O Si Hf O O Hf O Hf O Hf O O Hf O Hf O O O O O Hf Hf Hf O O Hf O O O Hf O Hf O Hf O O O O Hf Hf Hf Hf O Hf O O O Hf O O O O O Hf O Hf O O O O Hf O O O O Hf O O O O O Hf O O Ti O O Ti Lu O O O O O Lu O Lu O Lu O Lu O O Lu O", "tags": "000101101000011110101101111000110100010111000001100111101000011001010111222211211122221111112221221122221111221112222112212122111112211121222211111111111111111111111", "positions_angstrom": [[9.705, 2.914, 5.288], [5.353, 4.503, 6.699], [2.316, 9.972, 5.813], [6.826, 3.382, 10.493], [0.91, 6.389, 7.629], [8.494, 3.203, 10.896], [5.271, 9.711, 16.543], [0.956, 6.766, 6.03], [0.226, 8.135, 10.613], [6.154, 0.969, 7.895], [7.594, 1.298, 5.726], [10.492, 2.656, 8.439], [0.578, 3.699, 7.343], [7.34, 8.615, 10.24], [3.262, 1.5, 10.987], [1.492, 7.395, 9.924], [0.103, 9.716, 10.236], [9.18, 1.547, 6.065], [5.187, 9.807, 9.835], [6.654, 5.392, 6.32], [2.11, 5.272, 12.249], [0.68, 9.446, 13.464], [1.204, 1.643, 8.817], [2.394, 0.229, 10.402], [0.919, 10.322, 18.919], [3.958, 1.331, 12.462], [8.233, 5.67, 18.993], [7.882, 5.614, 7.325], [3.874, 9.891, 6.35], [2.011, 6.292, 8.815], [9.554, 5.496, 14.007], [6.713, 6.096, 10.179], [5.508, 2.968, 6.182], [4.495, 4.881, 11.108], [10.183, 0.298, 5.715], [0.75, 9.684, 6.278], [4.953, 0.424, 5.647], [7.874, 7.246, 9.649], [9.308, 1.839, 7.664], [2.854, 4.51, 11.06], [8.367, 1.939, 11.87], [2.505, 2.923, 11.119], [0.666, 5.363, 5.206], [6.073, 1.426, 6.329], [3.725, 6.947, 6.512], [9.153, 5.271, 6.481], [5.13, 4.514, 8.32], [2.259, 4.918, 9.582], [8.262, 4.885, 13.282], [10.303, 4.247, 6.022], [4.221, 5.457, 6.055], [9.701, 3.129, 9.789], [1.166, 0.058, 9.294], [8.803, 4.53, 11.766], [6.338, 4.599, 9.479], [3.804, 10.355, 7.914], [9.711, 9.959, 13.609], [2.442, 7.147, 5.576], [4.506, 8.368, 6.275], [0.769, 9.697, 7.912], [0.193, 8.203, 5.813], [6.06, 9.227, 11.055], [6.432, 10.374, 12.058], [7.91, 7.113, 7.976], [4.909, 0.551, 8.864], [0.599, 8.18, 12.248], [7.689, 4.542, 8.546], [4.419, 1.757, 9.828], [3.37, 6.848, 8.108], [1.799, 0.094, 13.437], [9.41, 7.214, 10.252], [1.183, 7.577, 16.077], [0.946, 6.518, 23.355], [0.938, 2.515, 21.787], [0.946, 5.041, 21.971], [4.444, 1.264, 23.367], [6.298, 1.478, 19.692], [3.051, 1.363, 14.493], [2.696, 5.367, 23.787], [0.324, 1.564, 19.849], [4.453, 9.088, 17.888], [4.018, 0.039, 15.885], [6.193, 3.927, 22.261], [6.196, 0.115, 23.794], [0.942, 1.26, 23.367], [7.942, 10.294, 21.973], [6.329, 0.356, 17.131], [2.829, 3.796, 20.117], [0.238, 6.416, 18.894], [7.134, 6.114, 13.075], [6.322, 5.025, 17.989], [4.525, 2.619, 19.528], [7.944, 6.516, 23.358], [4.441, 7.764, 21.78], [0.944, 10.296, 21.966], [7.897, 2.924, 19.614], [2.693, 2.557, 23.741], [7.939, 2.517, 21.781], [2.738, 9.014, 20.154], [2.603, 10.394, 17.693], [6.196, 7.806, 23.735], [7.943, 1.265, 23.365], [4.445, 10.292, 21.978], [2.694, 3.925, 22.265], [9.766, 3.464, 20.184], [8.9, 1.071, 19.322], [4.658, 2.685, 14.814], [7.59, 3.321, 17.702], [6.194, 9.178, 22.263], [9.693, 9.181, 22.251], [7.262, 10.394, 18.882], [1.618, 4.802, 18.806], [6.987, 1.089, 14.449], [4.445, 6.511, 23.362], [2.688, 7.809, 23.732], [9.686, 2.561, 23.743], [7.94, 7.766, 21.772], [0.949, 8.195, 19.499], [5.114, 5.671, 16.493], [9.695, 5.372, 23.785], [4.443, 5.04, 21.972], [6.203, 4.007, 20.088], [9.694, 7.812, 23.722], [4.288, 7.797, 19.56], [4.441, 2.513, 21.782], [2.693, 9.178, 22.257], [2.018, 3.099, 14.692], [3.472, 1.094, 18.932], [1.769, 8.414, 17.344], [6.279, 9.058, 20.142], [7.797, 7.491, 19.706], [9.695, 0.117, 23.783], [6.194, 5.365, 23.786], [7.936, 8.64, 18.16], [2.808, 6.526, 19.244], [0.807, 2.859, 16.344], [2.689, 0.115, 23.786], [5.893, 6.64, 19.221], [7.944, 5.044, 21.97], [0.946, 7.766, 21.769], [6.191, 2.558, 23.736], [9.692, 3.929, 22.266], [5.048, 3.371, 17.763], [9.621, 8.696, 20.193], [9.355, 5.907, 17.402], [10.142, 7.239, 16.405], [2.441, 4.29, 17.155], [5.418, 6.212, 12.2], [6.145, 1.814, 12.683], [1.812, 1.043, 16.259], [1.015, 2.573, 18.425], [10.371, 4.5, 17.233], [5.276, 7.951, 11.76], [1.132, 8.396, 14.646], [6.482, 2.404, 15.983], [5.915, 8.626, 15.614], [0.881, 6.294, 13.518], [1.951, 6.276, 15.429], [3.57, 4.661, 15.404], [4.642, 5.997, 13.781], [6.344, 6.708, 15.145], [9.679, 2.232, 15.566], [7.684, 5.798, 16.532], [8.946, 1.329, 13.871], [7.45, 3.655, 13.974]]}, "structure_after_r2SCAN": {"cell_angstrom": [10.5, 10.5, 29.0], "elements": "O Si O O O Si Si Si Si O O Si O O Si O O Si O O O Si O O O O O Si Si Si O O O O O Si O Si O Si O O O Si Si O O O Si Si O O Si O Si O O O O O O Si O O Si O O O O O O Si Hf O O Hf O Hf O Hf O O Hf O Hf O O O O O Hf Hf Hf O O Hf O O O Hf O Hf O Hf O O O O Hf Hf Hf Hf O Hf O O O Hf O O O O O Hf O Hf O O O O Hf O O O O Hf O O O O O Hf O O Ti O O Ti Lu O O O O O Lu O Lu O Lu O Lu O O Lu O", "tags": "000101101000011110101101111000110100010111000001100111101000011001010111222211211122221111112221221122221111221112222112212122111112211121222211111111111111111111111", "positions_angstrom": [[9.705, 2.914, 5.288], [5.353, 4.503, 6.699], [2.316, 9.972, 5.813], [6.873, 3.351, 10.482], [0.91, 6.389, 7.629], [8.542, 3.226, 10.835], [5.435, 9.66, 16.282], [0.956, 6.766, 6.03], [0.243, 8.136, 10.573], [6.154, 0.969, 7.895], [7.594, 1.298, 5.726], [10.492, 2.656, 8.439], [0.578, 3.699, 7.343], [7.382, 8.655, 10.156], [3.305, 1.481, 10.917], [1.517, 7.396, 9.908], [0.119, 9.724, 10.233], [9.18, 1.547, 6.065], [5.179, 9.83, 9.856], [6.654, 5.392, 6.32], [2.413, 5.314, 12.153], [0.785, 9.358, 13.396], [1.204, 1.643, 8.817], [2.427, 0.219, 10.348], [1.104, 10.235, 18.656], [4.051, 1.223, 12.338], [8.429, 5.603, 18.722], [7.882, 5.614, 7.325], [3.874, 9.891, 6.35], [2.011, 6.292, 8.815], [9.694, 5.398, 13.879], [6.759, 6.115, 10.175], [5.508, 2.968, 6.182], [4.71, 4.828, 10.876], [10.183, 0.298, 5.715], [0.75, 9.684, 6.278], [4.953, 0.424, 5.647], [7.907, 7.259, 9.624], [9.308, 1.839, 7.664], [3.039, 4.492, 10.94], [8.506, 1.971, 11.817], [2.614, 2.931, 11.108], [0.666, 5.363, 5.206], [6.073, 1.426, 6.329], [3.725, 6.947, 6.512], [9.153, 5.271, 6.481], [5.13, 4.514, 8.32], [2.313, 4.899, 9.53], [8.35, 4.922, 13.154], [10.303, 4.247, 6.022], [4.221, 5.457, 6.055], [9.757, 3.181, 9.761], [1.176, 0.061, 9.276], [8.849, 4.587, 11.633], [6.292, 4.592, 9.517], [3.804, 10.355, 7.914], [9.779, 9.667, 13.72], [2.442, 7.147, 5.576], [4.506, 8.368, 6.275], [0.769, 9.697, 7.912], [0.193, 8.203, 5.813], [6.149, 9.289, 11.019], [6.593, 10.461, 11.954], [7.91, 7.113, 7.976], [4.909, 0.551, 8.864], [0.658, 8.13, 12.18], [7.689, 4.542, 8.546], [4.424, 1.799, 9.752], [3.37, 6.848, 8.108], [1.749, 0.131, 13.248], [9.437, 7.217, 10.223], [1.416, 7.486, 15.87], [1.15, 6.427, 23.052], [1.142, 2.425, 21.484], [1.15, 4.95, 21.669], [4.648, 1.173, 23.065], [6.506, 1.407, 19.397], [3.167, 1.287, 14.289], [2.9, 5.277, 23.485], [0.519, 1.46, 19.576], [4.63, 8.991, 17.597], [4.178, -0.022, 15.63], [6.398, 3.836, 21.958], [6.4, 0.025, 23.491], [1.147, 1.17, 23.064], [8.146, 10.204, 21.67], [6.488, 0.291, 16.889], [3.021, 3.694, 19.83], [0.413, 6.346, 18.598], [7.324, 6.238, 12.909], [6.508, 4.972, 17.746], [4.719, 2.534, 19.245], [8.149, 6.426, 23.055], [4.645, 7.674, 21.477], [1.148, 10.205, 21.663], [8.108, 2.846, 19.322], [2.897, 2.467, 23.439], [8.144, 2.426, 21.479], [2.945, 8.947, 19.855], [2.785, 10.302, 17.446], [6.401, 7.716, 23.432], [8.148, 1.175, 23.063], [4.649, 10.201, 21.676], [2.898, 3.835, 21.963], [9.981, 3.402, 19.885], [9.104, 1.002, 19.013], [4.817, 2.605, 14.537], [7.795, 3.278, 17.43], [6.398, 9.088, 21.96], [9.898, 9.091, 21.949], [7.47, 10.317, 18.599], [1.755, 4.688, 18.554], [7.167, 1.092, 14.293], [4.649, 6.421, 23.06], [2.892, 7.719, 23.43], [9.891, 2.471, 23.441], [8.144, 7.676, 21.47], [1.143, 8.103, 19.23], [5.263, 5.64, 16.302], [9.9, 5.281, 23.483], [4.648, 4.95, 21.67], [6.4, 3.927, 19.798], [9.899, 7.722, 23.42], [4.45, 7.685, 19.268], [4.645, 2.422, 21.48], [2.897, 9.087, 21.955], [2.182, 3.037, 14.472], [3.675, 1.012, 18.652], [1.987, 8.3, 17.148], [6.493, 8.992, 19.848], [7.991, 7.425, 19.412], [9.9, 0.027, 23.48], [6.399, 5.275, 23.483], [8.121, 8.56, 17.856], [2.97, 6.423, 19.023], [0.958, 2.769, 16.086], [2.894, 0.024, 23.484], [6.084, 6.566, 18.977], [8.148, 4.954, 21.667], [1.151, 7.676, 21.466], [6.395, 2.467, 23.434], [9.897, 3.838, 21.964], [5.236, 3.295, 17.48], [9.806, 8.622, 19.893], [9.544, 5.845, 17.12], [10.358, 7.174, 16.115], [2.624, 4.196, 16.937], [5.601, 6.254, 12.048], [6.233, 1.913, 12.616], [1.96, 0.957, 16.035], [1.191, 2.473, 18.157], [10.544, 4.414, 16.972], [5.392, 8.012, 11.757], [1.492, 8.354, 14.478], [6.618, 2.371, 15.808], [6.108, 8.622, 15.327], [1.025, 6.221, 13.361], [2.145, 6.167, 15.231], [3.762, 4.574, 15.186], [4.835, 5.901, 13.596], [6.498, 6.681, 14.946], [9.844, 2.138, 15.295], [7.854, 5.77, 16.298], [9.114, 1.103, 13.682], [7.394, 3.789, 13.811]]}, "run_times": ["melt and quench of 2 cells with the learned potential PET-MAD, 64 runs (165 atoms): 2,186 to 5,502 s each on 4 vCPUs (AMD EPYC, Intel Xeon).", "r²SCAN relaxation, 128 runs (165 atoms): 105 to 862 s each on 16 vCPUs (AMD EPYC, Intel Xeon).", "HSE06 single point, 4 runs (165 atoms): 472 to 562 s each on 16 vCPUs (AMD EPYC)."]}